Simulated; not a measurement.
{"formula": "Ba3NdRu2O9", "space_group": "P6_3/mmc", "property": "pair of antisites", "of": {"defect": "Ba and Nd on each other's sites", "charge": 0}, "method": {"name": "r²SCAN supercell, relaxed in a fixed cell", "program": "our DFT code", "known_error": "It wasn't checked against measurement; in our tests larger cells changed it by up to 0.52 eV, and may change it by more where the two atoms aren't neighbours or leave their sites."}, "notes": ["Two nearby atoms of unlike elements, from among Ba, Nd and Ru, were exchanged in an antiferromagnetic supercell of 120 atoms that repeats every 11.9 Å, and all atoms were relaxed in the fixed cell.", "Only the neutral defect was calculated, though in a crystal with a gap a charged one may cost less.", "An element's sites are numbered in the order in which the structure lists them.", "The remaining notes are on the crystal's structure and ground state.", "Nd is calculated as trivalent, with its 4f electrons held in the core, so their moment and levels are left out. Its PAW file is pslibrary's, regenerated with an added f projector that was set by agreement with VASP.", "r²SCAN can choose the wrong magnetic order, or give one to a crystal that really has none."], "caution": "The crystal's structure or ground state is in some doubt; see the notes after the results.", "values": {"energy_to_exchange_two_nearby_atoms_eV": 2.44}, "structure": {"cell": {"a": 5.954, "c": 14.896}, "sites": [["Ba", "2b", 0, 0, 0.25], ["Ba", "4f", "1/3", "2/3", 0.1075], ["Nd", "2a", 0, 0, 0], ["Ru", "4f", "1/3", "2/3", 0.6642], ["O", "6h", 0.5106, 0.0212, 0.25], ["O", "12k", 0.1775, 0.355, 0.594]], "relaxed_in": "r²SCAN", "starting_structure": "a measured one from the Crystallography Open Database"}, "ground_state": {"method": "r²SCAN", "program": "our DFT code", "energy_above_hull_meV_per_atom": 0, "magnetic_order_without_4f_moments": "antiferromagnetic"}, "notes_on_the_results": {"notes": ["The cheapest pair is Ba2–Nd (3.79 Å), whose exchange takes 2.44 eV.", "The mean distance to the atoms that were nearest to each site goes from 2.92 to 2.74 Å with Nd on Ba2's site (9 O, which end at 2.36 to 3.46 Å) and from 2.30 to 2.47 Å with Ba on Nd's site (6 O). Those atoms are each site's nearest before the swap, and needn't be so afterwards. The distances that shorten by 0.4 Å or more, to under 3.6 Å, are 1 Nd–O from 2.99 to 2.36 Å, 1 Nd–O from 2.80 to 2.37 Å, 2 Nd–O from 2.99 to 2.51 Å and 1 O–O from 4.25 to 3.55 Å. One O atom moves by 0.8 Å.", "The crystal's gap in r²SCAN is 0.60 eV, and the swap leaves no level deep in it, and no free electrons or holes.", "A learned potential (PET-OMat) gave DFT its first guesses. It also pushed the atoms around this pair to look for other minima, and the lowest that it reached in that way led DFT to the same energy as another starting structure. Also relaxed: Ba1–Nd (3.72 Å) from a pushed guess, 0.09 eV higher; Ba1–Nd (3.72 Å) from its first guess, 0.42 eV higher; Nd–Ru (4.22 Å), 0.47 eV higher. Further pairs were relaxed only with that potential, which puts Ba1–Ru (3.67 Å), Ba2–Ru (3.54 Å) and Ba2–Ru (4.05 Å) higher, though it can misrank them.", "The remaining notes are on the crystal's structure and ground state.", "Without a U, the gap in r²SCAN of a compound with moments on an open d shell can be several times too narrow.", "The ground state leaves out spin–orbit coupling, which is strong on Ru, and can change or remove the moments, and with them the order and any gap."]}, "run_times": {"this_property": ["The learned potential PET-OMat, relaxations of a supercell with an antisite pair (120 atoms, 6 defect positions): 3.3 min on 16 vCPUs (AMD EPYC).", "Our DFT code, r²SCAN relaxation in a fixed cell, 7 runs (120 atoms, 8 k-points, spin-polarised): from 2.9 min (7 steps) to 5.7 min (9 steps) on 16 vCPUs (AMD EPYC), summing to 30 min.", "Our DFT code, r²SCAN single point, 6 runs (spin-polarised): from 14 s (60 atoms, 16 k-points) to 8.1 min (120 atoms, 24 k-points) on 16 vCPUs (AMD EPYC), summing to 23 min.", "Together these used 15 vCPU-hours.", "Its runs, timed or not, include those on the perfect crystal."]}}